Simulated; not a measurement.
{"material": "amorphous Ge₂₇Se₄₈S₂₅", "family": "selector and phase-change alloys", "design": {"base": "Se", "second": "Ge", "second_percent": 27, "third": "S", "third_percent": 25, "fourth": null, "fourth_percent": 0}, "nominal_atomic_percent": {"Ge": 27.0, "S": 25.0, "Se": 48.0}, "method": "One cell of this glass, which learned potentials quenched from the melt and DFT then relaxed. One cell's values scatter about the glass's. The melts were cooled under a load, which was chosen to bring six trial glasses near their measured densities. So fast a quench leaves more disorder than a real glass has, and the composition may really crystallise or unmix. VASP then calculated the cells in r²SCAN+rVV10 at one k-point, without spin. A cell counts as relaxed if no force is over 0.15 eV/Å. A learned potential proposes how the ions follow a strain or a field, and directions in which it slides are pinned. That can leave one cell's modulus a fifth too high. The moduli are Voigt's averages, an upper bound. Neighbours are counted within 0.4 Å of the sum of their covalent radii but not across four-membered rings, and their means are over the atoms. The mean bond length averages each kind of bond's median. The formation energy is from the elements' crystals and molecules, whose runs had their own cutoff and k-meshes, with no correction. The electrons' responses are plain r²SCAN's. The spectrum is of independent electrons on a finer mesh, with the empty bands raised by HSE06's shift. Tauc's line is fitted where α is 100,000 to 400,000 per cm. The index is at 1550 nm, from that spectrum alone. The index leaves out the defects' absorption, below the Tauc gap or under 0.25 eV in r²SCAN. A nearly gapless cell's index can be a fifth from the others'.", "check_against_measurements": {"summary": "Against measurements on chalcogenide films and glasses, this method's mean error, and its root-mean-square error in a change, were: density 3% low and 4% (32 cases, and 1 with no value); Young's modulus 14% low and 20% (32 cases); index 7% high and 11% (18 cases); dielectric constant κ 4% high and 24% (8 cases, and 2 with no value); Tauc gap 22% low and 29% (27 cases). Over amorphous materials of all sorts, they were 1% high and 2% for 50 bond lengths, and 1% high and 13% for 53 coordination numbers. Between like materials the Tauc gap did no better than predicting no change. There were too few cases to judge dielectric constant κ. No formation energy or thermal conductivity was compared.", "properties": {"density": {"bar": "met", "least_change_taken_as_resolved": "10%"}, "Young's modulus": {"bar": "missed, with an error in a change of 20%, against a bar of 13% and 44% for predicting no change", "least_change_taken_as_resolved": "22%"}, "refractive index": {"bar": "missed, with an error in a change of 11%, against a bar of 3.5% and 22% for predicting no change", "least_change_taken_as_resolved": "13%"}, "mean bond length": {"bar": "missed, with an error in a change of 2.7% among films, against a bar of 2% and 22% for predicting no change", "least_change_taken_as_resolved": "4%"}, "mean coordination number": {"bar": "missed, with an error in a change of 13% (15% among films), against a bar of 10% and 69% for predicting no change", "least_change_taken_as_resolved": "17%"}}, "failed": {"Tauc gap, between like materials": "an error in a change of 29%, against a bar of 9% and 24% for predicting no change"}}, "atoms_in_the_cell": {"Ge": 27, "S": 25, "Se": 48}, "density_g_per_cm3": 3.607, "youngs_modulus_gpa": 12.818, "mean_coordination": 2.54, "mean_bond_length_angstrom": 2.319, "formation_energy_ev_per_atom": -0.184, "static_dielectric_constant": 6.522, "refractive_index": 2.268, "tauc_gap_ev": 2.062, "bulk_modulus_gpa": 10.628, "shear_modulus_gpa": 4.934, "electronic_dielectric_constant": 5.108, "hse06_gap_between_levels_at_gamma_ev": 2.314, "failures": [], "structure_from_the_learned_potential": {"cubic_cell_side_angstrom": 14.394, "positions_angstrom": {"Ge": [[13.523, 13.93, 5.142], [0.12, 3.601, 14.325], [8.184, 3.081, 12.524], [14.039, 8.462, 8.966], [13.683, 5.937, 1.594], [2.372, 2.311, 10.576], [4.43, 12.004, 6.769], [1.229, 13.05, 2.176], [7.718, 4.643, 5.593], [1.246, 8.9, 12.318], [7.65, 6.993, 3.657], [5.751, 3.447, 9.955], [11.013, 7.805, 2.943], [9.065, 14.227, 1.709], [7.519, 1.993, 7.222], [11.924, 8.123, 6.472], [10.235, 0.041, 5.353], [4.813, 9.933, 8.887], [0.742, 1.74, 7.486], [7.198, 2.933, 0.969], [2.002, 0.539, 13.665], [4.178, 9.72, 12.567], [10.025, 0.035, 12.783], [13.355, 4.126, 11.045], [4.339, 12.109, 0.885], [10.419, 9.13, 9.362], [4.006, 13.11, 4.035]], "S": [[13.459, 3.742, 1.893], [4.298, 2.891, 11.554], [11.589, 6.636, 1.137], [5.575, 6.091, 0.98], [0.969, 14.234, 6.342], [11.778, 10.542, 0.941], [13.473, 10.72, 14.303], [1.093, 7.661, 10.447], [11.822, 13.246, 6.41], [13.351, 9.809, 6.044], [13.726, 8.777, 13.482], [8.913, 8.55, 2.71], [8.353, 12.406, 0.616], [4.824, 14.026, 5.896], [1.435, 0.509, 11.508], [3.989, 6.462, 9.506], [12.84, 6.822, 8.023], [7.297, 4.568, 11.101], [5.64, 12.696, 2.599], [6.49, 1.496, 9.133], [6.772, 1.706, 13.546], [2.619, 0.16, 3.031], [9.242, 10.473, 10.716], [10.603, 0.779, 0.404], [0.532, 5.79, 14.135]], "Se": [[8.896, 4.301, 0.042], [12.909, 2.665, 12.857], [10.32, 6.306, 11.789], [9.029, 12.314, 9.571], [3.171, 11.113, 4.979], [2.223, 5.659, 3.913], [5.868, 9.468, 10.915], [4.109, 13.818, 13.636], [5.034, 4.905, 8.22], [6.007, 2.986, 5.67], [2.915, 1.606, 8.395], [5.666, 10.466, 14.251], [1.284, 4.42, 10.697], [11.836, 13.166, 11.9], [8.32, 14.217, 6.732], [9.743, 1.834, 11.263], [2.324, 2.739, 0.058], [14.126, 12.136, 3.726], [2.251, 11.03, 12.0], [0.39, 7.094, 3.355], [9.148, 3.719, 7.264], [7.27, 6.915, 6.013], [12.631, 6.355, 11.565], [9.98, 12.984, 3.493], [7.669, 1.43, 2.75], [12.853, 1.289, 3.719], [0.208, 3.806, 6.448], [5.168, 4.028, 1.644], [11.338, 6.475, 4.882], [12.566, 9.953, 10.011], [11.188, 13.36, 9.679], [2.338, 11.058, 1.534], [12.304, 3.387, 9.034], [9.973, 9.377, 7.056], [9.55, 6.936, 9.657], [11.166, 2.207, 5.074], [0.087, 14.052, 0.371], [1.476, 3.552, 4.448], [3.721, 7.968, 7.946], [3.066, 7.766, 13.313], [3.356, 11.827, 8.861], [12.333, 9.768, 3.016], [5.457, 7.32, 2.792], [6.375, 10.714, 7.274], [8.12, 12.97, 12.887], [13.376, 1.322, 9.047], [8.592, 4.833, 3.386], [0.85, 9.202, 7.035]]}}, "structure_relaxed_by_dft": {"cubic_cell_side_angstrom": 14.449, "positions_angstrom": {"Ge": [[13.517, 14.008, 5.178], [0.104, 3.558, 14.315], [8.248, 3.009, 12.539], [14.077, 8.475, 9.078], [13.708, 5.902, 1.54], [2.377, 2.295, 10.594], [4.454, 12.071, 6.822], [1.183, 13.155, 2.208], [7.723, 4.671, 5.648], [1.222, 8.864, 12.389], [7.717, 7.069, 3.753], [5.762, 3.39, 9.992], [11.1, 7.797, 2.97], [9.044, 14.37, 1.684], [7.51, 1.989, 7.237], [12.083, 8.143, 6.462], [10.223, 0.083, 5.324], [4.888, 10.022, 9.016], [0.718, 1.783, 7.507], [7.265, 3.025, 0.931], [1.961, 0.496, 13.672], [4.139, 9.81, 12.685], [10.095, 0.003, 12.824], [13.391, 4.13, 11.067], [4.322, 12.227, 0.924], [10.429, 9.103, 9.299], [3.971, 13.226, 4.082]], "S": [[13.439, 3.702, 1.797], [4.305, 2.85, 11.6], [11.614, 6.656, 1.129], [5.824, 6.322, 0.955], [0.91, 14.294, 6.395], [11.9, 10.578, 1.015], [13.592, 10.707, 14.428], [1.056, 7.596, 10.547], [11.786, 13.285, 6.387], [13.493, 9.887, 6.15], [13.753, 8.78, 13.547], [9.009, 8.596, 2.777], [8.272, 12.559, 0.609], [4.795, 14.118, 5.96], [1.437, 0.468, 11.5], [4.361, 6.534, 9.821], [12.979, 6.826, 8.014], [7.34, 4.494, 11.121], [5.616, 12.895, 2.623], [6.483, 1.446, 9.141], [6.846, 1.672, 13.638], [2.565, 0.22, 3.072], [9.189, 10.463, 10.581], [10.637, 0.802, 0.388], [0.526, 5.755, 14.132]], "Se": [[9.009, 4.298, 14.398], [13.001, 2.572, 12.814], [10.295, 6.279, 11.71], [9.158, 12.357, 9.492], [3.205, 11.188, 5.0], [2.229, 5.493, 3.764], [5.92, 9.81, 11.11], [4.07, 13.83, 13.637], [5.099, 4.964, 8.331], [5.965, 3.06, 5.764], [2.916, 1.623, 8.398], [5.594, 10.49, 14.444], [1.283, 4.402, 10.718], [11.909, 13.162, 11.991], [8.316, 14.28, 6.719], [9.768, 1.751, 11.243], [2.306, 2.686, 0.029], [14.134, 12.224, 3.747], [2.164, 11.029, 12.09], [0.402, 6.965, 3.34], [9.179, 3.68, 7.259], [7.325, 6.947, 6.117], [12.615, 6.322, 11.685], [9.999, 13.105, 3.44], [7.705, 1.568, 2.758], [12.872, 1.3, 3.737], [0.182, 3.814, 6.406], [5.23, 4.244, 1.336], [11.441, 6.466, 4.902], [12.527, 9.899, 10.099], [11.327, 13.355, 9.739], [2.338, 11.171, 1.615], [12.327, 3.448, 9.049], [10.105, 9.398, 6.983], [9.641, 6.867, 9.526], [11.19, 2.246, 5.095], [0.045, 14.072, 0.342], [1.426, 3.427, 4.4], [3.737, 8.012, 8.333], [3.101, 7.78, 13.351], [3.361, 11.863, 8.902], [12.427, 9.753, 3.074], [5.541, 7.386, 2.859], [6.418, 10.812, 7.352], [8.176, 13.025, 12.901], [13.376, 1.37, 9.018], [8.57, 4.881, 3.427], [0.885, 9.392, 7.266]]}}, "run_times": ["melt and quench on a learned NEP in LAMMPS, and an anneal on PET-MAD-S 1.6, 6 runs (100 atoms): 729 to 767 s each on 4 vCPUs (Intel Xeon).", "r²SCAN+rVV10 relaxation in VASP, 6 runs (100 atoms): 527 to 2,595 s each on 16 vCPUs (AMD EPYC, Intel Xeon).", "r²SCAN response to a field in VASP, 4 runs (100 atoms): 2,107 to 4,381 s each on 16 vCPUs (AMD EPYC, Intel Xeon).", "r²SCAN+rVV10 force constants in VASP, 4 runs (100 atoms): 583 to 1,282 s each on 16 vCPUs (AMD EPYC, Intel Xeon).", "r²SCAN+rVV10 elastic constants in VASP, 6 runs (100 atoms): 1,134 to 1,861 s each on 16 vCPUs (AMD EPYC).", "HSE06 levels in VASP, 4 runs (100 atoms): 158 to 220 s each on 16 vCPUs (AMD EPYC, Intel Xeon).", "r²SCAN optical spectrum in VASP, 4 runs (100 atoms): 416 to 728 s each on 16 vCPUs (AMD EPYC, Intel Xeon)."]}